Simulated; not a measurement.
{"formula": "Sr2CuSi2O7", "space_group": "P-42_1m", "property": "vacancy", "of": {"defect": "Si vacancy", "charge": 0}, "method": {"name": "r²SCAN supercell, relaxed in a fixed cell", "program": "dft", "known_error": "In 25 pure metals the vacancy's energy was 0.3 eV from the measured one on average and up to 1.1 eV off, and five vacancies other than O's in compounds with a gap were 0.2 to 1.1 eV too low; no alloy or metallic compound was checked, and of magnetic compounds only two oxides, whose O vacancies were 0.3 and 0.9 eV too high."}, "notes": ["It is in an antiferromagnetic supercell of 96 atoms that repeats every 11.5 Å.", "In the compound the chemical potential of Si is at most its element's, and wherever it is lower, the vacancy costs less by as much.", "Only the neutral defect was calculated, though in a crystal with a gap a charged one may cost less.", "The remaining notes are on the crystal's structure and ground state.", "r²SCAN can choose the wrong magnetic order, or give one to a crystal that really has none."], "caution": "Some of these results are doubtful; see the notes after them.", "values": {"formation_energy_with_its_atom_put_in_its_element_eV": 11.69, "the_same_with_no_atom_moved_eV": 14.68, "element_as": "Si (space group Fd-3m)", "change_of_net_moment_muB": 2.0}, "structure": {"cell": {"a": 8.126, "c": 5.048}, "sites": [["Sr", "4e", 0.1662, 0.6662, 0.4919], ["Cu", "2a", 0, 0, 0], ["Si", "4e", 0.3637, 0.8637, 0.0363], ["O", "2c", 0, 0.5, 0.8488], ["O", "4e", 0.3651, 0.8651, 0.7194], ["O", "8f", 0.081, 0.1931, 0.8219]], "relaxed_in": "r²SCAN", "starting_structure": "a calculated one from the Materials Project"}, "ground_state": {"method": "r²SCAN", "program": "dft", "energy_above_hull_meV_per_atom": 37, "magnetic_order": "antiferromagnetic"}, "notes_on_the_results": {"notes": ["Those differ slightly, which adds to the error of any difference between the runs, and can by itself fail a check.", "Relaxing moves the nearest atoms: 4 O by between 0.03 Å inwards and 0.55 Å outwards. That counts only the distance from the site, and the whole move is up to 1.66 Å. The distances that shorten by 0.4 Å or more, to under 3.6 Å, are 1 O–Sr from 4.03 to 2.60 Å, 1 O–O from 2.74 to 1.32 Å, 1 O–Sr from 4.10 to 3.51 Å, 1 Cu–O from 3.47 to 2.90 Å, 1 O–O from 3.00 to 2.58 Å, 1 O–O from 3.56 to 2.95 Å and 2 more, which may include new bonds.", "The crystal's gap in r²SCAN is 1.39 eV, and the vacancy leaves 2.0 empty states in it, about 0.8 eV above the valence band. Further empty levels lie down to about 0.2 eV under the conduction band, and its filled levels lie up to about 0.2 eV above the valence band.", "A learned potential (PET-OMat) gave DFT its first guess. It also pushed the atoms around this vacancy to look for other minima, and the lowest that it reached in that way led DFT to the form that counts. Such a search can miss a still lower one. Nine further starting structures for DFT had a new bond or two between the vacancy's anions, or one anion moved into the empty site. Those gave no clearly lower form. Also relaxed: the same site from a starting structure with an anion in the empty site, 0.47 eV higher (its largest move is O's 2.18 Å, its shortest new contact is O–O at 1.42 Å and its highest filled level lies about 0.5 eV above the valence band); the same site from a starting structure with bonded anions, 0.71 eV higher (its largest move is O's 1.74 Å and its shortest new contact is O–O at 1.31 Å); the same site from a starting structure with bonded anions, 1.16 eV higher (its largest move is O's 1.67 Å, its shortest new contact is O–O at 1.44 Å and its highest filled level lies about 0.8 eV above the valence band); the same site from a starting structure with bonded anions, 1.25 eV higher; the same site from a starting structure with bonded anions, 1.30 eV higher; the same site from the undistorted crystal, 1.59 eV higher; the same site from a starting structure with bonded anions, 1.69 eV higher.", "The remaining notes are on the crystal's structure and ground state.", "Without a U, the gap in r²SCAN of a compound with moments on an open d shell can be several times too narrow."]}, "run_times": {"this_property": ["The learned potential PET-OMat, relaxations of a supercell with a vacancy (95 atoms, 1 defect position): 3.8 min on 16 vCPUs (AMD EPYC).", "r²SCAN relaxation in a fixed cell, 11 runs (9 k-points, spin-polarised): from 1.9 min (96 atoms, 6 steps) to 5.6 min (95 atoms, 14 steps) on 16 vCPUs (AMD EPYC), summing to 41 min.", "r²SCAN single point, 5 runs (spin-polarised): from 14 s (24 atoms, 64 k-points) to 2.0 min (95 atoms, 16 k-points) on 16 vCPUs (AMD EPYC), summing to 6.4 min.", "r²SCAN single point (24 atoms, 36 k-points, spin-polarised): 30 s on 4 vCPUs (AMD EPYC).", "r²SCAN relaxation in a fixed cell (95 atoms, 9 k-points, spin-polarised, 31 steps): 85 min on 16 vCPUs (AMD EPYC).", "Together these used 36 vCPU-hours.", "Its runs, timed or not, include those on the perfect crystal, but not any shared ones behind its element's energy."]}}